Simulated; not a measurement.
{"formula": "TmTe", "space_group": "Fm-3m", "property": "a calculation that gave no result", "of": "the elastic constants, and the bulk, shear and Young's moduli, in a hybrid", "method": {"name": "small strains in a hybrid, starting from the crystal as relaxed in r²SCAN0", "program": "dft", "in_general": "The crystal is strained slightly along each independent direction, in the hybrid that relaxed it and its own magnetic order. Each cell's atoms are relaxed on a coarse k-mesh, and r²SCAN's change of stress on a fine one corrects for that, except in a magnetic or correlated insulator, or where a strain nearly closes r²SCAN's gap. The moduli are Hill's means at 0 K. The DFT code relaxes the crystal and each strained cell's atoms, and gives the stresses. Our own scripts combine them and fit the constants.", "caveats": ["Its ground states have the 4f electrons of Tm in the valence, without multiplets, so a moment is a spin moment alone. The real Tm²⁺ ion also has a larger orbital moment."]}, "notes": ["Its times may leave out other runs that it had begun."], "structure": {"cell": {"a": 6.397}, "sites": [["Tm", "4a", 0, 0, 0], ["Te", "4b", 0.5, 0.5, 0.5]], "relaxed_in": "r²SCAN0", "starting_structure": "a measured one from the Crystallography Open Database"}, "notes_on_the_results": {"notes": ["The electrons did not reach self-consistency."]}, "run_times": {"this_calculation": ["r²SCAN0 relaxation in a fixed cell for the elastic constants, with its SCF unconverged, 3 runs (8 atoms, 64 k-points, spin-polarised): 3.2 to 4.8 min each on 16 vCPUs, summing to 12 min."]}}